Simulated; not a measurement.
{"formula": "AgIn2", "space_group": "I4/mcm", "property": "core-level shift in X-ray photoemission", "of": {"line": "Ag 3d", "reference": "silver, in space group 225"}, "method": {"name": "r²SCAN without spin–orbit coupling, with a core electron lifted to the Fermi level on one atom in a supercell of 24 atoms, and the valence electrons relaxed (ΔSCF). Our own script subtracts the reference crystal's result", "program": "VASP 6.6.1", "known_error": "In our tests on 43 lines of metals it missed the measured shifts by 0.3 eV on average, and Pd's and Pt's in intermetallics were about 0.6 too high."}, "notes": ["A positive shift is a higher binding energy than the reference's. The initial-state part is from the level's depth in the ground state, and the screening part is positive where the hole is screened less well than in the reference. Satellites, vibrations and surfaces are left out.", "The level's depth is from the crystal's own cell, and the screening part from two runs of the supercell with the same settings, with the hole and without. There the hole's atom is a species of its own, and the others may have softer PAW files.", "The reference was calculated at its measured structure.", "The remaining notes are on the crystal's structure and ground state.", "A real form can lie above another if it is made at high pressure or temperature. DFT can also misrank two forms, as r²SCAN puts rutile above anatase, and hcp Co above bcc."], "values": {"binding_energy_from_the_fermi_level_eV": 368.94, "binding_energy_shift_eV": 0.64, "initial_state_part_eV": 0.65, "screening_part_eV": -0.01, "counted_from": "the Fermi level", "reference_counted_from": "the Fermi level"}, "structure": {"cell": {"a": 6.896, "c": 5.656}, "sites": [["Ag", "4a", 0, 0, 0.25], ["In", "8h", 0.1548, 0.6548, 0]], "relaxed_in": "r²SCAN", "starting_structure": "a measured one from the Crystallography Open Database"}, "ground_state": {"method": "r²SCAN", "program": "our DFT code", "energy_above_hull_meV_per_atom": 19, "magnetic_order": "none"}, "notes_on_the_results": {"notes": ["The remaining notes are on the crystal's structure and ground state.", "The crystal lies 19 meV per atom above another structure of this formula, one built by analogy with a form of AuIn₂, in space group Fm-3m."]}, "run_times": {"this_property": ["VASP, r²SCAN ground state with its core levels, 2 runs: 19 s (1 atom, 23×23×23 k-mesh) and 1.9 min (6 atoms, 9×9×9 k-mesh) on 16 vCPUs (AMD EPYC).", "VASP, r²SCAN ΔSCF core-level binding energy from a ground state and a core-hole run, 2 runs: 3.0 min (27 atoms, 4×4×4 k-mesh) and 4.8 min (24 atoms, 75 k-points) on 16 vCPUs.", "Together these used 2.7 vCPU-hours.", "Its runs, timed or not, include those on its reference."]}}